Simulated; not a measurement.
{"property": "migration barrier of a dopant or an impurity", "host": "TiO2", "host_structure": "anatase", "guest": "Sb", "defect": "interstitial Sb", "charge": 5, "unpaired_electrons": 0, "choice_of_charge": "A rough first look in r²SCAN tried the charges +5, +3, +1 and −1, and set aside +1 and −1, for which it had no lowest form that held its carriers. This one was taken as the lowest of the rest over part of the gap. It needn't be the stable one at a given Fermi level.", "definition": "The highest point of the lowest path that was found on which the guest can travel without end in at least one direction, counted from the defect's lowest form (a form is a relaxed local minimum), at a fixed charge and spin. As for diffusion in equilibrium, the path needn't pass through that form, though a guest that starts there has to get out of it first. The guest may take a host atom's site while that atom stays beside it (within 3.3 Å for the lowest form, unless the path has a lower one, and about 4.7 Å on the way, or 0.3 Å more in the larger cell). It leaves out the energy to form the defect, and any trapping at others.", "method": "Plane-wave PAW DFT in our DFT code, on the host's r²SCAN lattice, with the supercell fixed and all atoms free. Forms were relaxed from many starts and joined by climbing-image elastic bands, in r²SCAN at 420 eV, in 96 sites with one mean-value k-point. The search then went on from its low forms and hops in 216 sites with one mean-value k-point. In all it took 164 relaxations and 130 bands in r²SCAN. r²SCAN's barrier is from single points on the deciding structures, at 520 eV with 2×2×2 k-points. HSE06's adds to each of those the change from r²SCAN to HSE06 in the 96-site cell, where both relaxed the forms and the bands. HSE06 had no search of its own. The barrier has no spin polarisation. Single points at 420 eV, with the searches' k-points, then tested the lowest form and the highest saddle against r²SCAN's triplet and, if that lay under 2.5 eV above, against a start with opposite spins. Warnings about magnetism can come from those. A charged cell has a uniform background, and no correction, which would nearly cancel in a barrier. There is no zero-point, thermal, spin–orbit or added dispersion term.", "known_errors": "Against measured barriers of interstitials, r²SCAN missed 13 in covalent semiconductors, mostly silicon, by 0.11 eV on average (at worst 0.75 too low); 5 of H, Li and He in TiO₂, SnO₂ and In₂O₃ by 0.42 eV on average (at worst 1.15 too low); and 10 loosely measured ones, most in nitrides, by 0.43 eV on average (at worst 1.15 too low). HSE06 did about as well. None was of a halogen or in HfO₂, ZrO₂ or Al₂O₃, and a measured barrier can include trapping or be along a harder direction. The search can miss a lower form or path. A second one, with other random starts and twice the effort, moved 3 of 97 barriers by over 0.1 eV. VASP, on the same structures, came within 0.02 eV of 18 r²SCAN barriers of closed-shell defects in hosts with a gap, on average, and 0.11 at worst.", "doubts": ["Some of these results are doubtful; see the notes after them."], "migration_barrier_eV": {"r2SCAN": 2.17, "HSE06": 2.27}, "r2SCAN_barrier_is_for_travel": "in all three dimensions", "directions": {"about": "These are r²SCAN's as relaxed, and those by extent count from form A. Directions and planes are in the conventional cell, and stand for their equivalents, which together may span more dimensions than one path does. All but the lowest had a lighter search, and so are upper bounds.", "r2SCAN_barriers_by_extent_of_travel_eV": {"in all three dimensions": 2.17}, "if_it_never_rests_on_a_host_site": {"r2SCAN_barrier_eV": 1.31, "from_a_form_whose_r2SCAN_energy_is_eV": 0.85, "which_is": "Sb between the sites. Nearest to the guest are 6 O at 1.94 to 2.02 Å."}}, "path": {"about": "Structures and energies here are r²SCAN's as relaxed, before the final single points, and energies count from form A. A letter stands for all of a form's copies by symmetry, and a hop may be taken either way. Up to five of the lowest forms are listed, with those on the path. Other atoms than those named may lie well off their sites.", "forms": {"A": {"r2SCAN_energy_eV": 0.0, "is": "Sb on a site of Ti, with a displaced Ti atom 3.1 Å from it. Nearest to the guest are 6 O at 1.94 to 2.05 Å."}, "B": {"r2SCAN_energy_eV": 0.15, "is": "Sb on a site of Ti, with a displaced Ti atom 3.0 Å from it. Nearest to the guest are 6 O at 1.91 to 2.04 Å."}, "C": {"r2SCAN_energy_eV": 0.15, "is": "Sb on a site of Ti, with a displaced Ti atom 2.9 Å from it. Nearest to the guest are 6 O at 1.91 to 2.05 Å."}, "D": {"r2SCAN_energy_eV": 0.39, "is": "Sb on a site of Ti, with a displaced Ti atom 3.0 Å from it. Nearest to the guest are 6 O at 1.91 to 2.04 Å."}, "E": {"r2SCAN_energy_eV": 0.85, "is": "Sb between the sites. Nearest to the guest are 6 O at 1.94 to 2.02 Å."}, "F": {"r2SCAN_energy_eV": 1.11, "is": "Sb between the sites. Nearest to the guest are 5 O at 1.91 to 1.93 Å."}, "G": {"r2SCAN_energy_eV": 1.8, "is": "Sb between the sites. Nearest to the guest are 6 O at 1.92 to 2.00 Å."}}, "hops": [{"hop": 1, "between": ["E", "F"], "largest_moves": "O by 0.7 Å", "r2SCAN_energies_along_it_eV": [0.85, 1.01, 1.16, 1.13, 1.11]}, {"hop": 2, "between": ["G", "F"], "largest_moves": "Sb by 1.2 Å", "r2SCAN_energies_along_it_eV": [1.8, 2.17, 1.67, 1.26, 1.11], "is_the_highest": true}], "a_sequence_of_hops_that_repeats": [1, 2, 2, 1], "at_the_highest_saddle": "Nearest to the guest are 4 O at 1.91 to 1.98 Å and 2 O at 2.21 Å.", "r2SCAN_top_of_the_lowest_path_found_that_passes_through_A_as_relaxed_eV": 2.93}, "r2SCAN_as_relaxed_by_sites_in_the_supercell_eV": {"96": 1.99, "216": 2.17, "96, for the larger cell's form and saddle": 1.99}, "structures": {"about": "The cells are the host's r²SCAN ones. The atoms are those within 4.5 Å of the guest, in Å from it, as r²SCAN relaxed them. The saddle needn't lie beside the lowest form.", "space_group": "I4_1/amd (141)", "conventional_cell_ang": [[3.778, 0.0, 0.0], [0.0, 3.778, 0.0], [0.0, 0.0, 9.583]], "supercell_ang": [[0.0, 11.334, -9.583], [-11.334, 0.0, -9.583], [-11.334, 0.0, 9.583]], "lowest_form": ["Sb 0.00 0.00 0.00", "O -1.88 0.00 -0.48", "O 0.17 0.00 -1.94", "O 1.93 0.00 0.27", "O -0.06 -1.92 0.39", "O -0.06 1.92 0.39", "O 0.04 0.00 2.05", "Ti 1.95 0.00 2.47", "Ti -1.94 0.00 -2.51", "Ti -0.14 2.13 2.38", "Ti -0.14 -2.13 2.38", "Ti 1.94 0.00 -2.67", "O 1.92 -1.89 2.60", "O 1.92 1.90 2.60", "Ti -3.78 0.00 -0.03", "O -1.92 -1.92 2.72", "O -1.92 1.92 2.72", "Ti 0.03 -3.86 -0.13", "Ti 3.87 0.00 -0.04", "Ti 0.02 3.86 -0.13", "O -1.80 -1.88 -2.86", "O -1.79 1.89 -2.86", "O 1.93 1.91 -2.90", "O 1.93 -1.90 -2.90", "O 3.67 0.00 -1.91", "O -3.76 0.00 1.90", "O 1.92 -3.73 -0.47", "O 1.92 3.73 -0.47", "O -3.77 -1.89 0.34", "O -3.77 1.90 0.34", "O -1.86 -3.81 -0.49", "O -1.86 3.81 -0.49", "O -3.73 0.00 -2.08", "O 3.78 0.00 2.08", "O 0.01 -3.87 1.91", "O 0.01 3.87 1.91", "O 0.04 -3.80 -2.05", "O 0.04 3.81 -2.05", "O 3.91 -1.90 0.39", "O 3.91 1.90 0.39"], "highest_saddle": ["Sb 0.00 0.00 0.00", "O 0.00 -1.38 1.32", "O 0.00 0.82 -1.73", "O -1.82 0.52 0.55", "O 1.82 0.52 0.55", "O -1.55 -1.25 -0.97", "O 1.56 -1.25 -0.97", "O 0.00 2.15 1.16", "Ti -2.17 0.66 -1.62", "Ti 2.17 0.66 -1.63", "Ti -2.16 -1.53 1.04", "Ti 2.16 -1.53 1.04", "Ti 1.95 2.56 0.93", "Ti -1.95 2.56 0.94", "O 2.09 2.44 -1.07", "O -2.09 2.44 -1.07", "Ti 0.00 -1.40 3.40", "O 0.00 0.52 3.67", "O 1.92 -1.43 2.90", "O -1.92 -1.43 2.90", "O 0.00 -3.29 -1.87", "O -2.01 -3.26 0.51", "O 2.01 -3.26 0.51", "O -1.90 0.58 -3.45", "O 1.90 0.58 -3.45", "Ti 0.00 0.57 -3.94", "Ti -1.86 -3.28 -1.49", "Ti 1.87 -3.28 -1.49", "Ti 0.00 2.41 3.31", "O 1.86 2.51 2.86", "O -1.86 2.51 2.86", "O -3.89 -1.28 1.30", "O 3.89 -1.28 1.30", "O 3.90 0.40 -1.88", "O -3.90 0.40 -1.88", "O 0.00 -1.33 -4.23"]}, "notes_on_the_results": {"doubts": ["In r²SCAN a form with the displaced host atom further from the guest, or the host further rearranged, lies up to 0.4 eV below the lowest compact form. It isn't the zero here, so the barrier may be too low by that much, or the defect may break up before it travels."]}, "warnings_in_any_run_including_those_set_aside": {"cutoff_below_recommended": "The cutoff of 420 eV is below the recommended 500 eV.", "changed_orbitals": "An atom's p, d or f electrons moved to other orbitals or atoms between two SCF runs.", "barrier_in_doubt": "The path is highest at an end point, so it has no barrier, to the accuracy of force_tolerance.", "neb_end_point": "The last end point has a residual force of 0.0511 eV/Å, so the barrier from this end point is underestimated.", "lost_moment": "An atom or the cell lost its initial magnetic moment."}, "run_times": ["a first look at one charge, with several r²SCAN relaxations side by side, in our DFT code (97 atoms): 267 s on 16 vCPUs (AMD EPYC).", "a stretch of the search, which is many r²SCAN relaxations and elastic bands, in our DFT code, 4 runs (97 to 217 atoms): 1,438 to 6,405 s each on 16 vCPUs (AMD EPYC).", "r²SCAN single point, in our DFT code, 2 runs (97 atoms): 24 s each on 16 vCPUs (AMD EPYC).", "r²SCAN single point, at the higher cutoff and on the finer mesh, in our DFT code, 3 runs (217 atoms): 202 to 277 s each on 16 vCPUs (AMD EPYC).", "relaxations in r²SCAN and then in HSE06, in our DFT code, 2 runs (97 atoms): 99 to 111 s each on 16 vCPUs (AMD EPYC).", "elastic bands in r²SCAN and then in HSE06, with their ends' relaxations, in our DFT code (97 atoms): 379 s on 16 vCPUs (AMD EPYC).", "HSE06 single point, in our DFT code (97 atoms): 74 s on 16 vCPUs (AMD EPYC).", "r²SCAN single points that test a closed shell against spin-polarised states, in our DFT code, 3 runs (97 to 217 atoms): 65 to 255 s each on 16 vCPUs (AMD EPYC)."]}